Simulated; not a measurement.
{"formula": "Co3Ir", "space_group": "I4/mmm", "property": "Mössbauer parameters", "of": {"nucleus": "193Ir"}, "method": {"name": "r²SCAN", "program": "dft", "known_error": "These runs use the DFT code's usual PAW data, as the ground state did."}, "notes": ["The hyperfine field rests on the calculated magnetic order, leaves out its orbital and dipolar parts, which can be as large, and isn't given as a value. It has hardly been tested at this nucleus, and may be several times off.", "Spin–orbit coupling is left out, which can move the gradients at and beside Ir. In our tests it moved some heavy elements' by next to nothing, and Bi's in Bi₂Se₃ by over half.", "The gradients are those of the magnetic state, whose order, uneven filling of the orbitals or slight distortion can give a site a gradient or an asymmetry that the structure's symmetry forbids.", "The remaining notes are on the crystal's structure and ground state.", "r²SCAN puts the magnetic metals Cr, Fe and Co too low in energy beside many of their compounds, so one that has been made can seem unstable, most of all where that element is among its competing phases.", "The magnetic orders were compared without spin–orbit coupling, which is strong on Ir, and can change which is lowest.", "r²SCAN can give a metal moments that are too large, or that the real one lacks, and can choose the wrong order."], "caution": "The crystal's structure or ground state is in some doubt; see the notes after the results.", "structure": {"cell": {"a": 3.649, "c": 7.231}, "sites": [["Co", "2a", 0, 0, 0], ["Co", "4d", 0, 0.5, 0.25], ["Ir", "2b", 0, 0, 0.5]], "relaxed_in": "r²SCAN", "starting_structure": "a calculated one from the Alexandria database"}, "values": {"sites": {"Ir": {"isomer_shift_mm_per_s": 0.73, "quadrupole_splitting_mm_per_s": 0.35, "Vzz_1e21_V_per_m2": 2.27, "asymmetry": 0, "Vzz_axis": "along c", "contact_hyperfine_field_T": null}}}, "ground_state": {"method": "r²SCAN", "program": "dft", "energy_above_hull_meV_per_atom": 27, "magnetic_order": "ferromagnetic"}, "notes_on_the_results": {"notes": ["The parameters are for atoms at rest. Velocities are for the γ ray of 73 keV. The splitting has the sign of eQVzz, for the ground level's tabulated quadrupole moment Q of +751 mb (Stone, IAEA, INDC(NDS)-0833, 2021).", "At Ir the calculation gives a contact hyperfine field of −86.5 T, counted as positive along the crystal's net spin moment.", "By Löwdin's projections in the DFT code, Ir's d orbitals hold 8.17 electrons, and dxy + dx²−y² − (dxz + dyz)/2 − dz² is 0.00, with z along the axis of Vzz. These counts move charge from anions to cations, so they compare only between sites with like neighbours, and to about 0.03 electron. A positive imbalance makes Vzz more positive, but uneven p orbitals, which aren't counted, often outweigh it.", "The isomer shift is against Ir metal, from the density at the nucleus by a straight line that is fitted to the measured shifts of 7 sites. So few sites make the known error itself unsure, and five of them are complex ions, which we calculated in salts of our own choice.", "The remaining notes are on the crystal's structure and ground state.", "Another structure of this formula, one built by analogy with a form of Mn₃Ir, in space group P6_3/mmc, lies 11 meV per atom below the crystal."]}, "run_times": {"this_property": ["r²SCAN single point with electric field gradients (4 atoms, 21,296 k-points, spin-polarised): 2.1 min on 16 vCPUs (Intel Xeon).", "r²SCAN single point with electric field gradients on a coarser k-mesh as a check (4 atoms, 8,192 k-points, spin-polarised): 1.8 min on 4 vCPUs (Intel Xeon).", "r²SCAN single point (4 atoms, 4,500 k-points, spin-polarised): 2.0 min on 4 vCPUs (Intel Xeon).", "Together these used 49 vCPU-minutes."]}}